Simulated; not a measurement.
{"formula": "IrI2Br", "space_group": "C2/m", "property": "orbital make-up of the electronic states", "method": {"name": "r²SCAN+rVV10, with Löwdin's projections of the states", "program": "our DFT code", "known_error": "In our tests on 61 crystals, our DFT code and VASP agreed within 0.05 eV on a centre and 1 point on a share nine times in ten, but another choice of orbitals often changes a share by 10 to 60% of itself, and typically moves a centre by 0.1 eV, or by 0.3 for an early metal's d and 0.7 for a metal's p."}, "notes": ["Our DFT code projects the states on free atoms' orbitals, made orthogonal by Löwdin's method, and our own script averages over energy, so counts and shares are approximate.", "A shell's centre is the mean energy of the middle 80% of its filled states, over all its element's atoms, and its marks are the means around their 10% and 90% points. Its count includes its share of the bonds, so a formally empty shell has one too.", "Energies are from the valence-band top, and states are counted down to −12 eV, or −17 for I 5p and Br 4p. A shell may have gaps between its marks, so its centre is a mean and needn't be a level. Weight in a distant band can pull a mark far out, and the centre too.", "The shares of the highest filled and the lowest empty state are means over any states that are degenerate with them. Those within 0.3 eV can differ, since a flatter band nearby can outweigh that state.", "The rest of the states lies in shells that aren't named, such as most elements' outer s, or in no orbital, as between the atoms. Most metals' empty p shells aren't projected on, so their neighbours' counts and shares take in part of that weight.", "These states are calculated without spin–orbit coupling, which would split Br 4p, I 5p and Ir 5d.", "The remaining notes are on the crystal's structure and ground state.", "In our tests on compounds of Rh, Ir, Pd, Pt or Au with oxygen or a halogen, the gap in r²SCAN+rVV10 was typically 30 to 50% narrower than HSE06's, which may itself be too wide."], "structure": {"cell": {"a": 6.757, "b": 11.421, "c": 6.744, "beta": 108.28}, "sites": [["Ir", "4g", 0, 0.1641, 0], ["I", "8j", 0.2455, 0.3255, 0.2317], ["Br", "4i", 0.21, 0, 0.2211]], "relaxed_in": "r²SCAN+rVV10", "starting_structure": "a calculated one from the Open Quantum Materials Database"}, "values": {"filled_shells": {"Ir 5d": {"electrons_per_atom": 7.8, "centre_eV": -2.52, "lower_mark_eV": -4.9, "upper_mark_eV": -0.5}, "I 5p": {"electrons_per_atom": 5.0, "centre_eV": -2.94, "lower_mark_eV": -5.2, "upper_mark_eV": -0.6}, "Br 4p": {"electrons_per_atom": 5.2, "centre_eV": -3.49, "lower_mark_eV": -5.5, "upper_mark_eV": -1.0}}, "shares_within_0.3_eV_of_the_valence_band_top_percent": {"I 5p": 53, "Ir 5d": 40, "Br 4p": 6, "the rest": 1}, "shares_within_0.3_eV_of_the_conduction_band_bottom_percent": {"Ir 5d": 49, "I 5p": 27, "Br 4p": 16, "the rest": 8}, "shares_of_the_highest_filled_state_percent": {"I 5p": 51, "Ir 5d": 42, "Br 4p": 6, "the rest": 1}, "shares_of_the_lowest_empty_state_percent": {"Ir 5d": 54, "Br 4p": 19, "I 5p": 19, "the rest": 9}}, "ground_state": {"method": "r²SCAN+rVV10", "program": "our DFT code", "energy_above_hull_meV_per_atom": 7, "magnetic_order": "none"}, "run_times": {"this_property": ["Our DFT code, r²SCAN+rVV10 single point with density of states (8 atoms, 100 k-points, 900-point k-mesh for the density of states): 33 s on 16 vCPUs (Intel Xeon)."]}}